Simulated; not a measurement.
{"formula": "Ag2Zn(CO3)2", "space_group": "C2/m", "property": "effective masses", "method": {"name": "r²SCAN without spin–orbit coupling or phonons, as the bare bands' conductivity masses, averaged over each edge's carriers at 300 K", "program": "The DFT code and BoltzTraP2 26.3.1"}, "notes": ["A carrier's mass is the harmonic mean over directions.", "The distance to the next band is the least at one k-point, among the states within 0.1 eV of the edge.", "Coordinates of k are in the reciprocal axes of the conventional cell.", "The remaining notes are on the crystal's structure and ground state.", "r²SCAN puts Cu's and Ag's filled d levels too high, so such a compound's gap is typically 0.8 to 1.5 eV too narrow, and can close."], "caution": "Some of these results are doubtful; see the notes after them.", "structure": {"cell": {"a": 8.731, "b": 5.04, "c": 6.39, "beta": 119.42}, "sites": [["Ag", "4i", 0.1896, 0, 0.6374], ["Zn", "2a", 0, 0, 0], ["C", "4i", 0.4354, 0, 0.2215], ["O", "4i", 0.2798, 0, 0.1867], ["O", "8j", 0.0205, 0.2801, 0.2477]], "relaxed_in": "r²SCAN", "starting_structure": "a calculated one from the Alexandria database"}, "values": {"electron_mass_mₑ": 0.54, "electron_masses_by_direction_mₑ": {"along b": 0.42, "at 12° from a": 0.51, "at 12° from the normal to the ab plane": 0.82}, "electron_density_of_states_mass_mₑ": 0.55, "effective_density_of_conduction_states_at_300_K_per_cm3": 1e+19, "conduction_bottom_at": "Γ", "distance_to_the_next_conduction_band_eV": 1.68, "hole_mass_mₑ": 2.3, "hole_masses_by_direction_mₑ": {"along b": 1.2, "at 6° from a": 2.6, "at 6° from the normal to the ab plane": 21}, "hole_density_of_states_mass_mₑ": 3.8, "effective_density_of_valence_states_at_300_K_per_cm3": 1.8e+20, "valence_top_at": "zone-boundary point k = (1, 0, −0.5)", "distance_to_the_next_valence_band_eV": 0.03}, "ground_state": {"method": "r²SCAN", "program": "dft", "energy_above_hull_meV_per_atom": 73, "magnetic_order": "none"}, "notes_on_the_results": {"notes": ["The gap of these bands, 1.83 eV, is well under HSE06's with spin–orbit coupling, 3.10, so their edges may be other states than the real ones, or have other shapes."], "on_the_method": {"known_error": "These bands' gap is far from HSE06's, which our tests don't cover, and a light band's mass can then be off by a factor of two or more."}}, "run_times": {"this_property": ["r²SCAN single point with band energies (11 atoms, 72 k-points, bands at 129 k-points): 12 s on 4 vCPUs (AMD EPYC).", "r²SCAN single point with band energies, 4 runs (11 atoms, 72 k-points): from 5 s (bands at 210 k-points) to 9 s (bands at 303 k-points) on 16 vCPUs (AMD EPYC), summing to 30 s.", "BoltzTraP2, band interpolation and Boltzmann transport (11 atoms, 3 bands, 602 irreducible k-points): 9 s on 4 vCPUs (AMD EPYC).", "Together these used 9.4 vCPU-minutes."]}}